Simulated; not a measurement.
{"series": "Mo through monolayer h-BN with no defect, under biaxial tension", "what_changes": "the strain", "about": "These values are gathered from the members' own records, and the series may have further members that aren't given here. A pair of members is compared in the methods that have both. The methods disagree on it if two put it in opposite orders, each by more than any stated margin, and it's otherwise too close to tell if one is within that margin. Signs are counted likewise. A percentage is null where the mean size is within the margin. Agreement between methods doesn't show that they're right.", "quantities": [{"quantity": "the barrier for one neutral atom to pass through, from where it lands on the upper face (0 where it falls into the opening; a low one can hide a deep trap, as it leaves out the energy to get away), in eV", "methods_and_checks": ["Plane-wave PAW DFT in our DFT code, on a neutral, free-standing sheet. r²SCAN+rVV10 (in TaS₂ and NbS₂, rev-vdW-DF2) relaxed the minima and paths, which the learned potential PET-MAD-S 1.6 proposed, and the other functionals are single points at its structures. The barriers are unchecked, as we found no measured one for a metal's passage through a known opening. Against related measurements, mostly on supported sheets or bulk crystals, r²SCAN+rVV10 missed two of our marks. Taking a top under the free atom's energy plus 0.3 eV as passable, it gave 4 of 5 reported outcomes (3 of them inferred with DFT's help), but not the only one that was blocked, Au at bilayer silica. For K on graphene it gave a binding 46% (0.46 eV) stronger, and a height just over 7% lower, than those on graphite, against marks of 25% and 7%. It met our marks on 6 bond lengths in graphene's holes (1.2% off on average; 4 are EXAFS fits of N-doped carbon powders) and on adatoms' sites and magnetism (5 of 6 right, but not Co's site). The search can miss a lower path or minimum. A second one, with other random starts and twice the effort, moved 5 of 58 random cases' barriers by over 0.1 eV: one down by 0.4 eV (53%), and four up by 8 to 14%. Another learned potential led DFT to a barrier over 0.1 eV lower in 2 of 27 (by 4 to 5%), and to such a deeper minimum in 1 of 28 (by 7% of its binding). Cells about twice as large moved 10 barriers by 0.05 eV on average (1.5% of their mean, but 45% of the smallest), and their binding energies by up to 7%, though the cases that depend most on the k-mesh weren't among them. In 4 cases VASP, on the same structures, differed by up to 0.02 eV in the barrier (at most 8%) and up to 0.13 eV in the binding energy (29% of that one)."], "members": [{"member": "0%", "note": "In r²SCAN+rVV10 the cell's moment is 6 μB at the upper landing and 0 at the top, so the barrier assumes that the spin changes freely on the way.", "r²SCAN+rVV10": 5.81, "HSE06+rVV10": 6.11, "rev-vdW-DF2": 4.64, "RPBE": 4.94}, {"member": "2%", "note": "In r²SCAN+rVV10 the cell's moment is 6 μB at the upper landing and 0 at the top, so the barrier assumes that the spin changes freely on the way.", "r²SCAN+rVV10": 5.54, "HSE06+rVV10": 5.72, "rev-vdW-DF2": 4.53, "RPBE": 5.06}, {"member": "4%", "note": "In r²SCAN+rVV10 the cell's moment is 6 μB at the upper landing and 0 at the top, so the barrier assumes that the spin changes freely on the way.", "r²SCAN+rVV10": 4.67, "HSE06+rVV10": 4.77, "rev-vdW-DF2": 3.76, "RPBE": 4.41}, {"member": "6%", "note": "In r²SCAN+rVV10 the cell's moment is 6 μB at the upper landing and 0 at the top, so the barrier assumes that the spin changes freely on the way.", "r²SCAN+rVV10": 3.45, "HSE06+rVV10": 3.46, "rev-vdW-DF2": 2.66, "RPBE": 3.42}], "agreement": {"margin": 0.1, "all methods": {"on_each_member's_sign": {"agree": 4, "disagree": 0}, "on_each_pair's_order": {"agree": 5, "disagree": 1}}, "HSE06+rVV10 against r²SCAN+rVV10": {"on_each_member's_sign": {"agree": 4, "disagree": 0}, "on_each_pair's_order": {"agree": 6, "disagree": 0}, "mean_difference": 0.147, "mean_absolute_difference_as_percent_of_the_mean_size": 3.0, "mean_absolute_difference_in_changes_between_members_as_percent_of_their_mean_size": 11.9}, "rev-vdW-DF2 against r²SCAN+rVV10": {"on_each_member's_sign": {"agree": 4, "disagree": 0}, "on_each_pair's_order": {"agree": 6, "disagree": 0}, "mean_difference": -0.97, "mean_absolute_difference_as_percent_of_the_mean_size": 19.9, "mean_absolute_difference_in_changes_between_members_as_percent_of_their_mean_size": 15.6}, "RPBE against r²SCAN+rVV10": {"on_each_member's_sign": {"agree": 4, "disagree": 0}, "on_each_pair's_order": {"agree": 5, "disagree": 1}, "mean_difference": -0.41, "mean_absolute_difference_as_percent_of_the_mean_size": 8.4, "mean_absolute_difference_in_changes_between_members_as_percent_of_their_mean_size": 34.5}}}, {"quantity": "the atom's binding energy in the deepest minimum that was found at the opening with the sheet's atoms in their places, from the free atom (positive where it binds), in eV", "methods_and_checks": ["Plane-wave PAW DFT in our DFT code, on a neutral, free-standing sheet. r²SCAN+rVV10 (in TaS₂ and NbS₂, rev-vdW-DF2) relaxed the minima and paths, which the learned potential PET-MAD-S 1.6 proposed, and the other functionals are single points at its structures. The barriers are unchecked, as we found no measured one for a metal's passage through a known opening. Against related measurements, mostly on supported sheets or bulk crystals, r²SCAN+rVV10 missed two of our marks. Taking a top under the free atom's energy plus 0.3 eV as passable, it gave 4 of 5 reported outcomes (3 of them inferred with DFT's help), but not the only one that was blocked, Au at bilayer silica. For K on graphene it gave a binding 46% (0.46 eV) stronger, and a height just over 7% lower, than those on graphite, against marks of 25% and 7%. It met our marks on 6 bond lengths in graphene's holes (1.2% off on average; 4 are EXAFS fits of N-doped carbon powders) and on adatoms' sites and magnetism (5 of 6 right, but not Co's site). The search can miss a lower path or minimum. A second one, with other random starts and twice the effort, moved 5 of 58 random cases' barriers by over 0.1 eV: one down by 0.4 eV (53%), and four up by 8 to 14%. Another learned potential led DFT to a barrier over 0.1 eV lower in 2 of 27 (by 4 to 5%), and to such a deeper minimum in 1 of 28 (by 7% of its binding). Cells about twice as large moved 10 barriers by 0.05 eV on average (1.5% of their mean, but 45% of the smallest), and their binding energies by up to 7%, though the cases that depend most on the k-mesh weren't among them. In 4 cases VASP, on the same structures, differed by up to 0.02 eV in the barrier (at most 8%) and up to 0.13 eV in the binding energy (29% of that one)."], "members": [{"member": "0%", "r²SCAN+rVV10": 0.25, "HSE06+rVV10": 0.23, "rev-vdW-DF2": 0.26, "RPBE": -0.13}, {"member": "2%", "r²SCAN+rVV10": 0.26, "HSE06+rVV10": 0.24, "rev-vdW-DF2": 0.27, "RPBE": -0.13}, {"member": "4%", "r²SCAN+rVV10": 0.27, "HSE06+rVV10": 0.25, "rev-vdW-DF2": 0.28, "RPBE": -0.12}, {"member": "6%", "r²SCAN+rVV10": 0.3, "HSE06+rVV10": 0.27, "rev-vdW-DF2": 0.32, "RPBE": -0.1}], "agreement": {"margin": 0.1, "all methods": {"on_each_member's_sign": {"agree": 0, "disagree": 3, "too_close_to_tell": 1}, "on_each_pair's_order": {"agree": 0, "disagree": 0, "too_close_to_tell": 6}}, "HSE06+rVV10 against r²SCAN+rVV10": {"on_each_member's_sign": {"agree": 4, "disagree": 0}, "on_each_pair's_order": {"agree": 0, "disagree": 0, "too_close_to_tell": 6}, "mean_difference": -0.0225, "mean_absolute_difference_as_percent_of_the_mean_size": 8.3, "mean_absolute_difference_in_changes_between_members_as_percent_of_their_mean_size": null}, "rev-vdW-DF2 against r²SCAN+rVV10": {"on_each_member's_sign": {"agree": 4, "disagree": 0}, "on_each_pair's_order": {"agree": 0, "disagree": 0, "too_close_to_tell": 6}, "mean_difference": 0.0125, "mean_absolute_difference_as_percent_of_the_mean_size": 4.6, "mean_absolute_difference_in_changes_between_members_as_percent_of_their_mean_size": null}, "RPBE against r²SCAN+rVV10": {"on_each_member's_sign": {"agree": 0, "disagree": 3, "too_close_to_tell": 1}, "on_each_pair's_order": {"agree": 0, "disagree": 0, "too_close_to_tell": 6}, "mean_difference": -0.39, "mean_absolute_difference_as_percent_of_the_mean_size": 144.4, "mean_absolute_difference_in_changes_between_members_as_percent_of_their_mean_size": null}}}]}